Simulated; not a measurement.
{"material": "Mo(110) on NbB(111) (CrB structure)", "family": "metal films on borides", "design": {"metal": "Mo(110)", "substrate": "NbB(111)"}, "interface": "Mo(110) on NbB(111) (CrB structure)", "metal_structure": "bcc", "model": "A clean film on a clean face, at 0 K. It is strained to a common cell with at least six of its atoms to a layer, and never to a smaller one or a multiple of that, even where the two lattices match, so it usually meets the face at many different sites. The work of adhesion is the work to part them, or twice the metal's surface energy if that is less. The contact angle follows from it by the Young–Dupré equation.", "method": "r²SCAN+rVV10 with PAW at 450 eV, in the DFT code. The learned potential PET-MAD searched for the face's reconstruction and the film's placing, and DFT relaxed the lowest that it found, with the ceramic's lower half held and the film's outer layers rigid. There is no dipole correction. Each material's crystal and surface energy, and an insulator's band edges, were calculated once beforehand, and aren't among this design's timed runs.", "check_against_measurements": {"summary": "The work of adhesion was compared with published wetting, mostly read at second hand (Samsonov 1973, Passerone 2006 and 2007, and others). Nearly all is of liquid drops, whose works were divided by 0.78, the median ratio of the liquids' measured tensions to the calculated surface energies. On 18 pairs, changes were 1.21 J/m² off, against 1.36 for predicting none. All 18 were calculated to wet fully, though 13 were measured at over 90°, perhaps on oxidised faces. Each value is then twice the metal's surface energy, whatever the substrate. With one disputed pair, Cu on TiB₂, the method is no better than predicting no change. The height is unchecked. Those pairs are all on TiB₂, ZrB₂ and HfB₂, so the other borides are unchecked, as are films of Sb, Bi and compounds.", "properties": {"work of adhesion": {"bar": "missed, with an error in a change of 1.21 J/m² where at most 0.45 was allowed, and 55% of signs right where 80% were needed", "least_change_taken_as_resolved": "1.3 J/m²"}}}, "work_of_adhesion_J_per_m2": 4.98, "work_to_part_J_per_m2": 4.98, "work_to_part_before_sides_relax_J_per_m2": 5.67, "work_to_part_by_PET_MAD_J_per_m2": 4.55, "given_back_as_sides_relax_J_per_m2": {"film": 0.47, "ceramic": 0.22}, "contact_angle_degrees": 62, "metal_surface_energy_J_per_m2": 3.37, "ceramic_surface_energy_mean_of_both_faces_J_per_m2": 3.44, "first_layer_above_highest_ceramic_atom_angstrom": 1.87, "first_layer_to_nearest_ceramic_atom": {"Mo–B": {"least_angstrom": 2.27, "mean_angstrom": 2.52, "film_atoms": 15, "film_atoms_near_the_least": 11, "near_means_within_angstrom": 0.35}, "Mo–Nb": {"least_angstrom": 2.5, "mean_angstrom": 2.75, "film_atoms": 15, "film_atoms_near_the_least": 12, "near_means_within_angstrom": 0.35}}, "in_the_top_angstrom_of_a_cell_of_the_bare_face": "2 B and 2 Nb", "area_angstrom2": 103.0, "film_principal_strains": [0.0108, -0.0278], "angle_as_laid_between_film_shortest_in_plane_bond_and_face_shortest_repeat_degrees": 19.8, "k_mesh": [3, 3, 1], "crystals": ["NbB is indexed in Cmcm, with a = 3.293 Å, b = 8.729 Å, c = 3.163 Å, as DFT relaxed it. It started from the Crystallography Open Database's entry 1511254, which PET-MAD relaxed first."], "structure_relaxed_by_PET_MAD": {"cell_angstrom": [[-8.168, 4.416, 0.0], [-6.99, -8.831, 0.0], [0.0, 0.0, 27.038]], "elements": ["B", "B", "B", "B", "B", "Nb", "Nb", "Nb", "Nb", "Nb", "Nb", "Nb", "Nb", "Nb", "Nb", "B", "B", "B", "B", "B", "B", "B", "B", "B", "B", "Nb", "Nb", "Nb", "Nb", "Nb", "Nb", "Nb", "Nb", "Nb", "Nb", "B", "B", "B", "B", "B", "B", "B", "B", "B", "B", "Nb", "Nb", "Nb", "Nb", "Nb", "Nb", "Nb", "Nb", "Nb", "Nb", "B", "B", "B", "B", "B", "B", "B", "B", "B", "B", "Nb", "Nb", "Nb", "Nb", "Nb", "Nb", "Nb", "Nb", "Nb", "Nb", "B", "B", "B", "B", "B", "Mo", "Mo", "Mo", "Mo", "Mo", "Mo", "Mo", "Mo", "Mo", "Mo", "Mo", "Mo", "Mo", "Mo", "Mo", "Mo", "Mo", "Mo", "Mo", "Mo", "Mo", "Mo", "Mo", "Mo", "Mo", "Mo", "Mo", "Mo", "Mo", "Mo", "Mo", "Mo", "Mo", "Mo", "Mo", "Mo", "Mo", "Mo", "Mo", "Mo", "Mo", "Mo", "Mo", "Mo", "Mo", "Mo", "Mo", "Mo", "Mo", "Mo", "Mo", "Mo", "Mo", "Mo", "Mo", "Mo", "Mo", "Mo", "Mo", "Mo"], "positions_angstrom": [[-9.255, -0.478, 5.5], [-5.752, -4.894, 5.5], [-10.417, -4.894, 5.5], [-8.093, 3.938, 5.5], [-4.59, -0.478, 5.5], [-5.82, -2.523, 5.596], [-10.485, -2.523, 5.596], [-6.982, -6.939, 5.596], [-4.657, 1.892, 5.596], [-9.322, 1.892, 5.596], [-8.124, -4.263, 6.088], [-12.788, -4.263, 6.088], [-2.296, 0.152, 6.088], [-6.961, 0.152, 6.088], [-3.458, -4.263, 6.088], [-8.265, -1.874, 6.096], [-12.93, -1.874, 6.096], [-9.428, -6.29, 6.096], [-7.103, 2.542, 6.096], [-3.6, -1.874, 6.096], [-9.235, -2.763, 7.583], [-5.732, -7.179, 7.583], [-3.408, 1.652, 7.583], [-8.073, 1.652, 7.583], [-4.57, -2.763, 7.583], [-9.355, -0.367, 7.799], [-5.852, -4.783, 7.799], [-10.517, -4.783, 7.799], [-8.192, 4.048, 7.799], [-4.69, -0.367, 7.799], [-6.98, -2.128, 8.24], [-11.645, -2.128, 8.24], [-8.142, -6.543, 8.24], [-5.818, 2.288, 8.24], [-2.315, -2.128, 8.24], [-8.271, -4.148, 8.431], [-12.936, -4.148, 8.431], [-2.444, 0.267, 8.431], [-7.109, 0.267, 8.431], [-3.606, -4.148, 8.431], [-8.069, -0.621, 9.821], [-4.57, -5.036, 9.835], [-9.222, -5.047, 9.836], [-13.88, -5.049, 9.813], [-3.388, -0.634, 9.826], [-9.367, -2.642, 10.0], [-5.847, -7.064, 10.014], [-3.503, 1.748, 10.011], [-8.184, 1.754, 10.014], [-4.7, -2.648, 10.021], [-6.999, -4.397, 10.479], [-11.63, -4.409, 10.434], [-1.119, -0.004, 10.468], [-5.81, -0.006, 10.471], [-10.502, 0.016, 10.482], [-7.144, -1.996, 10.637], [-11.799, -1.994, 10.656], [-8.258, -6.431, 10.674], [-5.932, 2.384, 10.619], [-2.447, -2.014, 10.645], [-8.112, -2.871, 12.003], [-12.704, -2.91, 12.021], [-9.152, -7.35, 12.068], [-6.853, 1.509, 12.063], [-3.423, -2.884, 12.069], [-8.181, -0.502, 12.293], [-4.752, -4.918, 12.322], [-9.408, -4.935, 12.279], [-13.921, -4.964, 12.192], [-3.435, -0.527, 12.28], [-5.851, -2.238, 12.577], [-10.509, -2.214, 12.58], [-6.972, -6.672, 12.634], [-4.584, 2.056, 12.534], [-9.269, 2.111, 12.58], [-7.199, -4.196, 12.862], [-11.689, -4.27, 12.734], [-1.096, 0.078, 12.86], [-5.893, 0.139, 12.9], [-10.674, 0.197, 12.916], [-14.449, -4.527, 14.772], [-16.782, -5.705, 14.87], [-9.345, 0.264, 14.824], [-11.698, -0.911, 14.858], [-14.208, -2.019, 15.035], [-17.17, -3.068, 14.521], [-19.55, -4.331, 14.787], [-11.954, 1.712, 14.501], [-14.389, 0.538, 14.892], [-16.856, -0.563, 14.855], [-19.727, -1.527, 14.9], [-13.98, -7.252, 14.466], [-14.804, 3.294, 14.871], [-17.079, 1.985, 14.756], [-11.62, -3.456, 14.878], [-12.826, -5.371, 17.05], [-15.252, -6.562, 17.039], [-7.97, -0.373, 17.047], [-10.415, -1.582, 17.057], [-12.967, -2.737, 17.128], [-15.542, -3.897, 17.04], [-18.001, -5.065, 17.031], [-10.695, 1.092, 17.031], [-13.119, -0.063, 17.101], [-15.707, -1.271, 17.087], [-18.237, -2.419, 17.047], [-20.711, -3.577, 17.032], [-13.403, 2.552, 17.061], [-15.884, 1.383, 17.076], [-18.398, 0.228, 17.047], [-14.099, -4.644, 19.315], [-16.586, -5.821, 19.315], [-9.36, 0.361, 19.315], [-11.847, -0.817, 19.315], [-14.334, -1.994, 19.315], [-16.821, -3.172, 19.315], [-19.308, -4.349, 19.315], [-12.083, 1.832, 19.315], [-14.57, 0.655, 19.315], [-17.057, -0.522, 19.315], [-19.544, -1.7, 19.315], [-13.863, -7.293, 19.315], [-14.806, 3.304, 19.315], [-17.292, 2.127, 19.315], [-11.612, -3.466, 19.315], [-12.737, -5.38, 21.538], [-15.224, -6.557, 21.538], [-7.999, -0.375, 21.538], [-10.486, -1.553, 21.538], [-12.973, -2.73, 21.538], [-15.46, -3.908, 21.538], [-17.947, -5.085, 21.538], [-10.722, 1.096, 21.538], [-13.209, -0.081, 21.538], [-15.696, -1.258, 21.538], [-18.182, -2.436, 21.538], [-20.67, -3.614, 21.538], [-13.444, 2.568, 21.538], [-15.931, 1.391, 21.538], [-18.418, 0.213, 21.538]]}, "structure_relaxed_by_DFT": {"cell_angstrom": [[-8.168, 4.416, 0.0], [-6.99, -8.831, 0.0], [0.0, 0.0, 27.038]], "elements": ["B", "B", "B", "B", "B", "Nb", "Nb", "Nb", "Nb", "Nb", "Nb", "Nb", "Nb", "Nb", "Nb", "B", "B", "B", "B", "B", "B", "B", "B", "B", "B", "Nb", "Nb", "Nb", "Nb", "Nb", "Nb", "Nb", "Nb", "Nb", "Nb", "B", "B", "B", "B", "B", "B", "B", "B", "B", "B", "Nb", "Nb", "Nb", "Nb", "Nb", "Nb", "Nb", "Nb", "Nb", "Nb", "B", "B", "B", "B", "B", "B", "B", "B", "B", "B", "Nb", "Nb", "Nb", "Nb", "Nb", "Nb", "Nb", "Nb", "Nb", "Nb", "B", "B", "B", "B", "B", "Mo", "Mo", "Mo", "Mo", "Mo", "Mo", "Mo", "Mo", "Mo", "Mo", "Mo", "Mo", "Mo", "Mo", "Mo", "Mo", "Mo", "Mo", "Mo", "Mo", "Mo", "Mo", "Mo", "Mo", "Mo", "Mo", "Mo", "Mo", "Mo", "Mo", "Mo", "Mo", "Mo", "Mo", "Mo", "Mo", "Mo", "Mo", "Mo", "Mo", "Mo", "Mo", "Mo", "Mo", "Mo", "Mo", "Mo", "Mo", "Mo", "Mo", "Mo", "Mo", "Mo", "Mo", "Mo", "Mo", "Mo", "Mo", "Mo", "Mo"], "positions_angstrom": [[-9.255, -0.478, 5.5], [-5.752, -4.894, 5.5], [-10.417, -4.894, 5.5], [-8.093, 3.938, 5.5], [-4.59, -0.478, 5.5], [-5.82, -2.523, 5.596], [-10.485, -2.523, 5.596], [-6.982, -6.939, 5.596], [-4.657, 1.892, 5.596], [-9.322, 1.892, 5.596], [-8.124, -4.263, 6.088], [-12.788, -4.263, 6.088], [-2.296, 0.152, 6.088], [-6.961, 0.152, 6.088], [-3.458, -4.263, 6.088], [-8.265, -1.874, 6.096], [-12.93, -1.874, 6.096], [-9.428, -6.29, 6.096], [-7.103, 2.542, 6.096], [-3.6, -1.874, 6.096], [-9.235, -2.763, 7.583], [-5.732, -7.179, 7.583], [-3.408, 1.652, 7.583], [-8.073, 1.652, 7.583], [-4.57, -2.763, 7.583], [-9.355, -0.367, 7.799], [-5.852, -4.783, 7.799], [-10.517, -4.783, 7.799], [-8.192, 4.048, 7.799], [-4.69, -0.367, 7.799], [-6.98, -2.128, 8.24], [-11.645, -2.128, 8.24], [-8.142, -6.543, 8.24], [-5.818, 2.288, 8.24], [-2.315, -2.128, 8.24], [-8.271, -4.148, 8.431], [-12.936, -4.148, 8.431], [-2.444, 0.267, 8.431], [-7.109, 0.267, 8.431], [-3.606, -4.148, 8.431], [-8.071, -0.612, 9.818], [-4.575, -5.03, 9.831], [-9.228, -5.035, 9.822], [-13.88, -5.034, 9.806], [-3.393, -0.623, 9.815], [-9.369, -2.633, 9.997], [-5.854, -7.058, 9.998], [-3.514, 1.753, 9.989], [-8.186, 1.759, 10.002], [-4.699, -2.642, 10.009], [-7.009, -4.379, 10.472], [-11.638, -4.384, 10.433], [-1.133, 0.016, 10.458], [-5.817, 0.007, 10.454], [-10.51, 0.031, 10.473], [-7.149, -1.975, 10.628], [-11.811, -1.973, 10.645], [-8.274, -6.415, 10.657], [-5.939, 2.399, 10.605], [-2.451, -1.994, 10.63], [-8.111, -2.848, 12.035], [-12.71, -2.882, 12.049], [-9.17, -7.323, 12.043], [-6.859, 1.525, 12.054], [-3.42, -2.861, 12.054], [-8.162, -0.484, 12.272], [-4.752, -4.896, 12.292], [-9.407, -4.922, 12.249], [-13.927, -4.949, 12.189], [-3.425, -0.508, 12.256], [-5.837, -2.221, 12.563], [-10.498, -2.172, 12.569], [-6.978, -6.653, 12.608], [-4.583, 2.078, 12.499], [-9.264, 2.132, 12.555], [-7.19, -4.19, 12.846], [-11.683, -4.274, 12.74], [-1.1, 0.099, 12.859], [-5.89, 0.157, 12.885], [-10.674, 0.233, 12.899], [-14.459, -4.48, 14.762], [-16.777, -5.659, 14.856], [-9.35, 0.288, 14.811], [-11.736, -0.837, 14.838], [-14.238, -1.956, 14.995], [-17.206, -3.032, 14.5], [-19.534, -4.311, 14.773], [-11.981, 1.773, 14.53], [-14.404, 0.621, 14.872], [-16.849, -0.508, 14.845], [-19.79, -1.434, 14.835], [-13.956, -7.214, 14.47], [-14.83, 3.344, 14.852], [-17.132, 2.04, 14.756], [-11.673, -3.369, 14.819], [-12.841, -5.327, 17.016], [-15.283, -6.509, 17.004], [-7.995, -0.314, 17.023], [-10.455, -1.524, 17.035], [-12.988, -2.687, 17.088], [-15.545, -3.844, 17.013], [-18.023, -5.01, 17.0], [-10.722, 1.158, 16.995], [-13.153, -0.014, 17.078], [-15.721, -1.214, 17.063], [-18.254, -2.364, 16.993], [-20.73, -3.523, 16.994], [-13.442, 2.609, 17.037], [-15.915, 1.448, 17.04], [-18.423, 0.263, 17.018], [-14.119, -4.59, 19.262], [-16.606, -5.768, 19.262], [-9.38, 0.414, 19.262], [-11.867, -0.764, 19.262], [-14.354, -1.941, 19.262], [-16.841, -3.118, 19.262], [-19.328, -4.296, 19.262], [-12.103, 1.886, 19.262], [-14.59, 0.708, 19.262], [-17.077, -0.469, 19.262], [-19.564, -1.647, 19.262], [-13.883, -7.24, 19.262], [-14.826, 3.358, 19.262], [-17.312, 2.18, 19.262], [-11.632, -3.413, 19.262], [-12.757, -5.326, 21.485], [-15.244, -6.504, 21.485], [-8.019, -0.322, 21.485], [-10.506, -1.5, 21.485], [-12.993, -2.677, 21.485], [-15.48, -3.854, 21.485], [-17.967, -5.032, 21.485], [-10.742, 1.15, 21.485], [-13.229, -0.028, 21.485], [-15.716, -1.205, 21.485], [-18.202, -2.383, 21.485], [-20.69, -3.56, 21.485], [-13.464, 2.622, 21.485], [-15.951, 1.444, 21.485], [-18.438, 0.267, 21.485]]}, "run_times": ["search of a film's placings with PET-MAD (140 atoms): 61 s on 16 vCPUs (Intel Xeon).", "r²SCAN+rVV10 relaxation of a slab, 5 runs (60 to 140 atoms): 40 to 326 s each on 16 vCPUs (AMD EPYC)."]}